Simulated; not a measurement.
{"formula": "BaPd2Si", "space_group": "Pmmn", "property": "Bader charges", "method": {"name": "r²SCAN, with Bader's analysis of the density", "program": "our DFT code", "known_error": "In our tests on over 100 crystals, our DFT code's and VASP's mean charges of an element differed by 0.01 e in the median, and by about 0.3 e at most, in perchlorates, where our DFT code's match a calculation with all the electrons."}, "notes": ["A Bader charge is not an oxidation state: in a salt it's usually smaller, and in an alloy it also counts how the atoms share the space.", "Our own script averages the atoms' charges, and gives any maximum of the density on a bond between two like atoms of a non-metal or metalloid to those atoms.", "Electrons between the atoms, as in an electride, count as an atom's unless the density has a maximum there."], "values": {"mean_charges_e": {"Ba": 1.27, "Pd": -0.72, "Si": 0.16}, "mean_basin_volumes_Å3": {"Ba": 28.3, "Pd": 22.2, "Si": 18.9}}, "structure": {"origin_choice": 2, "cell": {"a": 4.291, "b": 6.931, "c": 6.156}, "sites": [["Ba", "2a", 0.25, 0.25, 0.1302], ["Pd", "4e", 0.25, 0.0569, 0.6186], ["Si", "2b", 0.25, 0.75, 0.4032]], "relaxed_in": "r²SCAN", "starting_structure": "a calculated one from the Alexandria database"}, "ground_state": {"method": "r²SCAN", "program": "our DFT code", "energy_above_hull_meV_per_atom": 8, "magnetic_order": "none"}, "run_times": {"this_property": ["Our DFT code, r²SCAN single point with Bader charges (8 atoms, 480 k-points): 25 s on 4 vCPUs (AMD EPYC)."]}}